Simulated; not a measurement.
{"formula": "EuNi2P2", "space_group": "I4/mmm", "property": "Mössbauer parameters", "of": {"nucleus": "151Eu"}, "method": {"name": "r²SCAN", "program": "dft", "known_error": "In our tests its isomer shifts missed 26 measured ones by 1.3 mm/s on average, of a range of 14."}, "notes": ["The parameters are for atoms at rest. Velocities are for the γ ray of 21.54 keV. The coupling is eQVzz, for the ground level's tabulated quadrupole moment Q of +903 mb (Stone, IAEA, INDC(NDS)-0833, 2021).", "The isomer shift is against EuF₃, from the density at the nucleus by a straight line that is fitted to the measured shifts of 26 sites. It spreads the shifts of Eu(II) about half as widely again as they are measured. For Eu(III) it has held only in oxides and a fluoride. Beside Cl and Br, r²SCAN left that ion partly divalent, and its shift 4 mm/s too low. We haven't compared this nucleus's calculated couplings with measured ones.", "Spin–orbit coupling is left out, which can move the gradients at and beside Eu. In our tests it moved some heavy elements' by next to nothing, and Bi's in Bi₂Se₃ by over half.", "The gradients are those of the magnetic state, whose order, uneven filling of the orbitals or slight distortion can give a site a gradient or an asymmetry that the structure's symmetry forbids.", "In a metal, Eu that is really trivalent or of intermediate valence can come out too nearly divalent, with a shift that is several mm/s too low.", "The remaining notes are on the crystal's structure and ground state.", "r²SCAN puts Eu's filled 4f levels too high, which narrows the gap of a compound of divalent Eu or closes it, and its volume can be 5% too small.", "r²SCAN can choose the wrong magnetic order in a metal."], "values": {"sites": {"Eu": {"isomer_shift_mm_per_s": -6.8, "quadrupole_coupling_mm_per_s": -2.21, "Vzz_1e21_V_per_m2": -1.76, "asymmetry": 0, "Vzz_axis": "along c"}}}, "structure": {"cell": {"a": 3.928, "c": 9.483}, "sites": [["Eu", "2a", 0, 0, 0], ["Ni", "4d", 0, 0.5, 0.25], ["P", "4e", 0, 0, 0.3717]], "relaxed_in": "r²SCAN", "starting_structure": "a measured one from the Crystallography Open Database"}, "ground_state": {"method": "r²SCAN", "program": "dft", "energy_above_hull_meV_per_atom": 0, "magnetic_order": "antiferromagnetic"}, "notes_on_the_results": {"notes": ["No hyperfine field is given, since in our tests at Eu and Gd its contact part was 3 to 8 times the whole measured field."]}, "run_times": {"this_property": ["r²SCAN single point with electric field gradients, 2 runs (10 atoms, spin-polarised): 21 s (1,280 k-points) and 33 s (2,700 k-points) on 16 vCPUs (AMD EPYC)."]}}